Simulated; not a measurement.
{"title": "On fluorinated β-Ga₂O₃(010), with 11.6 F per nm², one Ga atom takes 1 SCH₃ in exchange for the surface's halide", "sort": "ligand exchange", "process": "A model of a step in thermal atomic layer etching. Materials and reagents are varied systematically, so this pair needn't be a known or workable etch.", "surface": "fluorinated β-Ga₂O₃(010), with 11.6 F per nm². The reacting atom is one of the top Ga atoms, chosen for its bonds to F. It starts with 3 F and 2 O as neighbours, of which no F is terminal.", "notation": "Each energy is that of its equation's right side less the left, so it's negative where energy is released. What isn't in square brackets is a gas.", "series": [{"series": "On fluorides and fluorinated surfaces, a metal atom takes 1 SCH₃ in exchange for the surface's halide", "what_changes": "the surface", "here": "fluorinated β-Ga₂O₃(010), with 11.6 F per nm²"}, {"series": "On fluorinated β-Ga₂O₃(010), with 11.6 F per nm², one Ga atom takes 1 of an anionic ligand in exchange for the surface's halide", "what_changes": "the ligand", "here": "SCH₃"}, {"series": "On fluorinated β-Ga₂O₃(010), with 11.6 F per nm², one Ga atom takes one SCH₃ after another", "what_changes": "their number", "here": 1}], "method": {"slab": "The slab was cut from the bulk crystal, with 6 planes, of which the lowest 2 are held. Some of the top layer's O were each exchanged for two F, at places that were sought with the learned potential PET-MAD and ranked in r²SCAN+rVV10. Its back has the same ending, which is held too. For this record DFT relaxed all but the 48 held atoms of the slab's 136 (Ga₄₈O₅₆F₃₂), in a periodic cell of 11.59 by 12.21 Å at 104° (1.37 nm²) that is 30 Å high.", "dft": "Plane-wave PAW DFT in our DFT code, with a cutoff of 570 eV (around which the plane waves fade out), the Γ point alone, Gaussian smearing of 0.02 eV and a dipole correction. Each gas is one molecule in a box, at the same cutoff. Structures were converged on r²SCAN+rVV10's own forces, to 0.03 eV/Å unless a doubt says otherwise, by our optimiser, in which a learned potential only chooses the next point. Each energy is then a single point with a search for lower electronic states, magnetic ones included. The values in HSE06-D3(BJ), rev-vdW-DF2, RPBE and ωB97M-V are such single points on r²SCAN+rVV10's structures, and not those methods' own minima or saddles. RPBE has no dispersion term, so can put a state that dispersion binds, as it does a large adsorbed molecule, far too high.", "search": "Each changed surface was searched with the potential PET-MAD-S 1.6, learned from r²SCAN without spin, with D3(BJ) added, in 144 to 624 relaxations from random starts, short hot dynamics, ligands placed anew and hops of anions. Only forms in which every ligand is whole and bonded to the reacting atom, and no other metal atom has moved by over 1.6 Å, were counted. Those counts include a deeper search, from new starts and with more moves of anions, for the surface without its Ga atom and 3 F. The vacancy was also searched without the limit on moves. Molecules' shapes and spins were searched with the learned potential OrbMol-v2. DFT relaxed the lowest one or few of each, and its own lowest is given. A lower form may exist."}, "known_errors": ["This sort missed our check against the temperatures at which chlorosilanes and TiCl₄ begin to etch fluoride powders, which tests only an order. Over 17 cases, the energy of an atom's whole removal from one flat face in r²SCAN+rVV10 put 28 of 38 like pairs (74%) in the measured order, where the mark was 75% and chance gives 50%. Those cases rest on seven slabs, and no other ligand or sort of surface was tested.", "A search with twice the effort and another seed led DFT to a form of one of the changed surfaces over 0.1 eV lower in 11 of 46 repeated cases (by up to 1.33 eV). Those repeats were made without any deeper search. On halides, slabs with 1.5 to 2.1 times the atoms changed 12 cases' energies by 0.076 eV on average (2.1% of their mean size), and by at most 0.22. VASP, on the same structures and where it found the same total moments, changed 26 cases' energies by 0.035 eV on average (1.3% of their mean size), and by at most 0.18. A finer k-mesh changed 24 cases' energies by 0.007 eV on average (0.2% of their mean size), and by at most 0.08.", "With two or more ligands on the atom, one search alone can miss a far lower form. ", "Molecules and crystals passed our check of the changes between like cases, against measured or tabulated enthalpies, which include the vibrations that these energies lack. r²SCAN+rVV10's mean errors, with their shares of the enthalpies' mean size, were 0.17 eV (5%) for 19 sublimations of halides, 0.10 eV (9%) for 13 gaseous dimers and adducts, 0.31 eV (33%) for 9 gas reactions that each exchange two to four F for Cl (half of it from InF₃ alone) and 0.33 eV (35%) for 4 reactions that form gaseous acetylacetonates. In the first two groups its values mostly lie above the enthalpies. On r²SCAN+rVV10's structures the four shares were 4, 8, 50 and 52% in HSE06-D3(BJ); 11, 10, 39 and 46% in rev-vdW-DF2; 43, 42, 41 and 53% in RPBE; 4, 5, 35 and 24% in ωB97M-V.", "Energies are electronic ones, extrapolated to no smearing, with no zero-point, thermal or entropy terms and no spin–orbit coupling. They hold for this slab and coverage, and the slab's size wasn't varied for this case.", "These are differences between minima. No barrier was calculated, nor any decomposition of the ligands, and each gas is the one written molecule, though some would condense or form larger ones."], "values": [{"quantity": "energy to take up the last ligand from its acid", "definition": "[the starting surface] + CH₃SH → [the surface with 1 SCH₃ on its Ga atom and 1 F fewer] + HF", "eV": {"r²SCAN+rVV10": -0.89, "HSE06-D3(BJ)": -1.1, "rev-vdW-DF2": -0.95, "RPBE": -0.54, "ωB97M-V": -0.86}, "agreement": "The 4 methods with dispersion agree on the sign, and span 0.24 eV, or 27% of r²SCAN+rVV10's value. RPBE, without dispersion, has the same sign as r²SCAN+rVV10."}, {"quantity": "energy for the atom to leave with its ligands", "definition": "[the surface with 1 SCH₃ on its Ga atom and 1 F fewer] → [the surface without its Ga atom and 3 F] + GaF₂(SCH₃)", "eV": {"r²SCAN+rVV10": 5.56, "HSE06-D3(BJ)": 5.09, "rev-vdW-DF2": 4.6, "RPBE": 2.48, "ωB97M-V": 5.48}, "agreement": "The 4 methods with dispersion agree on the sign, and span 0.96 eV, or 17% of r²SCAN+rVV10's value. RPBE, without dispersion, has the same sign as r²SCAN+rVV10."}, {"quantity": "energy for the atom to leave as its plain halide", "definition": "[the starting surface] → [the surface without its Ga atom and 3 F] + GaF₃", "eV": {"r²SCAN+rVV10": 4.97, "HSE06-D3(BJ)": 4.35, "rev-vdW-DF2": 3.98, "RPBE": 2.21, "ωB97M-V": 4.9}, "agreement": "The 4 methods with dispersion agree on the sign, and span 0.99 eV, or 20% of r²SCAN+rVV10's value. RPBE, without dispersion, has the same sign as r²SCAN+rVV10."}, {"quantity": "energy of the whole removal from this site", "definition": "[the starting surface] + CH₃SH → [the surface without its Ga atom and 3 F] + GaF₂(SCH₃) + HF", "eV": {"r²SCAN+rVV10": 4.67, "HSE06-D3(BJ)": 4.0, "rev-vdW-DF2": 3.66, "RPBE": 1.93, "ωB97M-V": 4.62}, "agreement": "The 4 methods with dispersion agree on the sign, and span 1.01 eV, or 22% of r²SCAN+rVV10's value. RPBE, without dispersion, has the same sign as r²SCAN+rVV10."}, {"quantity": "energy of the vacancy's healing", "definition": "[the surface without its Ga atom and 3 F] → [the surface without its Ga atom and 3 F, with its other metal atoms free to change sites]", "eV": {"r²SCAN+rVV10": -1.22, "HSE06-D3(BJ)": -1.05, "rev-vdW-DF2": -0.94, "RPBE": -0.64, "ωB97M-V": -1.12}, "agreement": "The 4 methods with dispersion agree on the sign, and span 0.28 eV, or 23% of r²SCAN+rVV10's value. RPBE, without dispersion, has the same sign as r²SCAN+rVV10."}], "notes": ["The energies of leaving and removal are to the vacancy at the atom's own site. Adding the energy of healing gives them once its neighbours have moved."], "states": {"about": "All of these are r²SCAN+rVV10's, unless a key names another method. An atom's number is its place in the cell, and a bonded neighbour is any atom within about 1.3 times the sum of the covalent radii. A slab's gap and edges are those of the whole thin slab at its k-points, surface states and underside included, so they aren't the material's own. Where a molecule has no bound empty level, its LUMO is a state of its box. The dipole is the whole cell's, and is positive where its positive end is on top. Numbers differ from state to state. Positions are those of the reacting atom, its ligands and their bonded neighbours, or of the atoms around a vacancy, with the vacuum along +z.", "each": [{"state": "the starting surface", "formula": "Ga₄₈O₅₆F₃₂", "bonded_neighbours_Å": {"Ga125": "O102 1.85, O116 1.87, F109 1.93, F131 1.94, F129 1.98"}, "bonds_that_tie_it_to_the_surface_Å": {"Ga125": [1.85, 1.87, 1.93, 1.94, 1.98]}, "bader_charges_e": {"Ga125": 2.11}, "gap_eV": {"r²SCAN+rVV10": 3.34, "HSE06-D3(BJ)": 4.58}, "band_edges_from_the_vacuum_eV": {"r²SCAN+rVV10": {"highest_filled": -8.92, "lowest_empty": -5.59}, "HSE06-D3(BJ)": {"highest_filled": -9.83, "lowest_empty": -5.24}}, "dipole_e_Å": 0.0, "positions_Å": "O102 4.33 -0.01 13.62; F109 5.69 2.14 14.81; O116 2.88 2.11 14.84; Ga125 4.26 0.91 15.23; F129 5.79 0.00 16.08; F131 2.89 0.00 16.27"}, {"state": "the surface with 1 SCH₃ on its Ga atom and 1 F fewer", "formula": "Ga₄₈CH₃SO₅₆F₃₁", "other_starts_relaxed_by_dft_lie_higher_by_eV": [0.12], "bonded_neighbours_Å": {"Ga125": "O116 1.85, O102 1.87, F109 2.01, F130 2.02, S136 2.35"}, "bonds_that_tie_it_to_the_surface_Å": {"Ga125": [1.85, 1.87, 2.01, 2.02]}, "ligands'_bonds_to_metal_atoms_Å": ["SCH₃: S136–Ga125 2.35, S136–Ga126 2.37"], "rise_from_its_starting_place_Å": 0.06, "bader_charges_e": {"Ga125": 1.91, "S136": -0.4, "sum over the ligands": -0.24}, "gap_eV": {"r²SCAN+rVV10": 3.28, "HSE06-D3(BJ)": 4.24}, "band_edges_from_the_vacuum_eV": {"r²SCAN+rVV10": {"highest_filled": -8.32, "lowest_empty": -5.04}, "HSE06-D3(BJ)": {"highest_filled": -8.94, "lowest_empty": -4.7}}, "dipole_e_Å": 0.37, "positions_Å": "O102 4.30 0.01 13.65; F109 5.73 2.10 14.80; O116 2.85 2.11 14.86; Ga125 4.19 0.91 15.29; Ga126 7.39 -0.90 15.28; F130 2.70 0.00 16.31; S136 5.82 0.07 16.77; C137 5.06 -1.38 17.58; H138 5.86 -1.94 18.05; H139 4.38 -0.99 18.34; H140 4.53 -1.99 16.87"}, {"state": "CH₃SH", "formula": "CH₄S", "bonded_neighbours_Å": {"H1": "S2 1.34"}, "bader_charges_e": {"H1": -0.06, "S2": 0.02}}, {"state": "HF", "formula": "HF", "bonded_neighbours_Å": {"H1": "F2 0.92"}, "bader_charges_e": {"H1": 0.72, "F2": -0.72}}, {"state": "the surface without its Ga atom and 3 F", "formula": "Ga₄₇O₅₆F₂₉", "other_starts_relaxed_by_dft_lie_higher_by_eV": [0.31], "bonded_neighbours_Å": {"Ga125": "F129 1.74, O103 1.90, O102 1.94, O115 1.96, O113 2.07", "O115": "Ga117 1.78, Ga99 1.89, Ga125 1.96", "O102": "Ga81 1.84, Ga98 1.87, Ga125 1.94", "Ga117": "F131 1.72, F110 1.94, O115 1.78, O90 1.88", "F129": "Ga125 1.74", "F127": "Ga124 1.72", "Ga97": "O112 1.91, O101 1.92, O85 1.93, O105 2.07, O73 2.13, F110 1.94", "Ga124": "F127 1.72, F109 1.87, O114 1.83, O101 1.87"}, "gap_eV": {"r²SCAN+rVV10": 3.19, "HSE06-D3(BJ)": 4.46}, "dipole_e_Å": -0.48, "positions_Å": "Ga97 4.27 13.74 13.60; O102 1.35 11.76 13.66; O115 -0.17 13.72 14.86; Ga117 1.11 14.94 15.05; Ga124 4.48 10.82 15.21; Ga125 -0.06 11.77 14.98; F127 4.19 11.77 16.62; F129 -0.16 11.69 16.72"}, {"state": "GaF₂(SCH₃)", "formula": "GaCH₃SF₂", "bonded_neighbours_Å": {"Ga1": "F2 1.73, F3 1.74, S4 2.14"}, "bader_charges_e": {"Ga1": 1.73, "F2": -0.71, "F3": -0.72, "S4": -0.4}, "homo_lumo_gap_eV": {"r²SCAN+rVV10": 4.74, "HSE06-D3(BJ)": 5.53}, "positions_Å": "Ga1 8.11 8.17 7.85; F2 8.39 8.59 6.19; F3 7.01 6.84 8.06; S4 8.98 9.15 9.54; C5 8.22 8.15 10.88; H6 8.57 7.13 10.84; H7 8.55 8.62 11.81; H8 7.14 8.18 10.82"}, {"state": "GaF₃", "formula": "GaF₃", "bonded_neighbours_Å": {"Ga1": "F4 1.72, F2 1.72, F3 1.72"}, "bader_charges_e": {"Ga1": 2.07, "F4": -0.69}}, {"state": "the surface without its Ga atom and 3 F, with its other metal atoms free to change sites", "formula": "Ga₄₇O₅₆F₂₉", "other_starts_relaxed_by_dft_lie_higher_by_eV": [0.27, 0.5], "bonded_neighbours_Å": {"Ga124": "O112 1.88, O114 1.89, O102 1.91, O103 1.95, F127 1.94", "O114": "Ga116 1.81, Ga124 1.89, Ga99 1.94", "O102": "Ga81 1.82, Ga98 1.89, Ga124 1.91", "Ga116": "F130 1.72, F126 1.92, O114 1.81, O90 1.85", "F127": "Ga125 1.87, Ga124 1.94", "Ga97": "O85 1.89, O111 1.89, O101 1.93, O105 2.02, O73 2.20, F126 1.94", "Ga98": "O86 1.87, O112 1.88, O102 1.89, O107 1.96, O74 1.98", "Ga125": "F128 1.86, F127 1.87, F110 1.90, F109 1.90, O103 2.02, O104 2.03"}, "gap_eV": {"r²SCAN+rVV10": 3.37, "HSE06-D3(BJ)": 4.61}, "dipole_e_Å": -0.31}]}, "run_times": ["r²SCAN+rVV10 relaxation in our DFT code, with the learned potential PET-MAD choosing the steps, 9 runs (132 to 140 atoms): 33 to 250 s each on 16 vCPUs (AMD EPYC).", "r²SCAN+rVV10 single point in our DFT code, with a search for lower electronic states, 9 runs (132 to 140 atoms): 56 to 163 s each on 16 vCPUs (AMD EPYC, Intel Xeon).", "search for low forms with the learned potential PET-MAD and D3(BJ), 3 runs (132 to 140 atoms): 1,942 to 3,575 s each on 16 vCPUs (AMD EPYC, Intel Xeon).", "search for low forms with the learned potential PET-MAD and D3(BJ), 3 runs (132 to 136 atoms): 1,759 to 1,982 s each on 32 vCPUs (AMD EPYC, Intel Xeon).", "rev-vdW-DF2 single point in our DFT code, with a search for lower electronic states, 4 runs (132 to 140 atoms): 44 to 72 s each on 16 vCPUs (AMD EPYC).", "RPBE single point in our DFT code, with a search for lower electronic states, 4 runs (132 to 140 atoms): 32 to 124 s each on 16 vCPUs (AMD EPYC, Intel Xeon).", "HSE06-D3(BJ) single point in our DFT code, with a search for lower electronic states, 3 runs (132 to 136 atoms): 14 to 20 s each on one H200.", "ωB97M-V single point in our DFT code, with a search for lower electronic states, 3 runs (132 to 136 atoms): 28 to 46 s each on one H200.", "HSE06-D3(BJ) single point in our DFT code, with a search for lower electronic states (140 atoms): 19 s on one H100.", "ωB97M-V single point in our DFT code, with a search for lower electronic states (140 atoms): 41 s on one H100.", "search for a molecule's low forms with the learned potential OrbMol-v2, 4 runs (2 to 8 atoms): 11 to 24 s each on 8 vCPUs (AMD EPYC).", "r²SCAN+rVV10 relaxation of a molecule in our DFT code, with the learned potential OrbMol-v2 choosing the steps, 4 runs (2 to 8 atoms): 12 to 27 s each on 16 vCPUs (AMD EPYC).", "r²SCAN+rVV10 single point of a molecule in our DFT code, with a search for lower electronic states, 4 runs (2 to 8 atoms): 29 to 64 s each on 8 vCPUs (AMD EPYC).", "rev-vdW-DF2 single point of a molecule in our DFT code, with a search for lower electronic states, 4 runs (2 to 8 atoms): 18 to 40 s each on 8 vCPUs (AMD EPYC).", "RPBE single point of a molecule in our DFT code, with a search for lower electronic states, 4 runs (2 to 8 atoms): 9 to 27 s each on 8 vCPUs (AMD EPYC).", "HSE06-D3(BJ) single point of a molecule in our DFT code, with a search for lower electronic states, 3 runs (2 to 6 atoms): 19 to 25 s each on 8 vCPUs (AMD EPYC).", "ωB97M-V single point of a molecule in our DFT code, with a search for lower electronic states, 3 runs (2 to 6 atoms): 61 to 85 s each on 8 vCPUs (AMD EPYC).", "HSE06-D3(BJ) single point of a molecule in our DFT code, with a search for lower electronic states (8 atoms): 11 s on one H100.", "ωB97M-V single point of a molecule in our DFT code, with a search for lower electronic states (8 atoms): 21 s on one H100."]}